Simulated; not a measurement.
{"formula": "GdMg2Ag", "space_group": "Fm-3m", "property": "Bader charges", "method": {"name": "r²SCAN, with Bader's analysis of the density", "program": "our DFT code", "known_error": "In our tests on over 100 crystals, our DFT code's and VASP's mean charges of an element differed by 0.01 e in the median, and by about 0.3 e at most, in perchlorates, where our DFT code's match a calculation with all the electrons."}, "notes": ["A Bader charge is not an oxidation state: in a salt it's usually smaller, and in an alloy it also counts how the atoms share the space.", "Our own script averages the atoms' charges, and gives any maximum of the density on a bond between two like atoms of a non-metal or metalloid to those atoms.", "Electrons between the atoms, as in an electride, count as an atom's unless the density has a maximum there.", "The remaining notes are on the crystal's structure and ground state.", "A real form can lie above another if it is made at high pressure or temperature. DFT can also misrank two forms, as r²SCAN puts rutile above anatase, and hcp Co above bcc.", "r²SCAN can choose the wrong magnetic order in a metal."], "caution": "The crystal's structure or ground state is in some doubt; see the notes after the results.", "values": {"mean_charges_e": {"Gd": 0.69, "Mg": 1.05, "Ag": -2.78}, "mean_basin_volumes_Å3": {"Gd": 24.8, "Mg": 10.7, "Ag": 41.9}}, "structure": {"cell": {"a": 7.062}, "sites": [["Gd", "4a", 0, 0, 0], ["Mg", "8c", 0.25, 0.25, 0.25], ["Ag", "4b", 0.5, 0.5, 0.5]], "relaxed_in": "r²SCAN", "starting_structure": "a calculated one from the Materials Project"}, "ground_state": {"method": "r²SCAN", "program": "our DFT code", "energy_above_hull_meV_per_atom": 134, "magnetic_order": "antiferromagnetic"}, "notes_on_the_results": {"notes": ["The remaining notes are on the crystal's structure and ground state.", "Another structure of this formula, one from Alexandria in space group Cmcm, lies 131 meV per atom below the crystal.", "In its magnetic order, a distortion strains the crystal by up to 1.4%, which is averaged out in the structure that is given."]}, "run_times": {"this_property": ["Our DFT code, r²SCAN single point with Bader charges (8 atoms, 490 k-points, spin-polarised): 48 s on 4 vCPUs (AMD EPYC)."]}}